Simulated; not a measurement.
{"step": "H2* → 2 H*", "face": "CoSi(100)", "about": "Part of a network of reactions for the thermal atomic layer deposition of CoSi on itself. The slab was cut from the crystal at rev-vdW-DF2's lattice (a = 4.419 Å), and is 7.5 Å thick, with its lowest 50% of atoms held and Co and Si outermost. In rev-vdW-DF2 it had the lowest surface energy, by only 1 to 3%, of 29 endings of 6 low-index faces that aren't polar, each in its smallest cell, at chemical potentials midway between those of the film's equilibria with its two neighbouring solids. In rev-vdW-DF2's tests of this slab with Cl, CO and an adatom, a finer k-mesh than the energies' moved an energy of adsorption by up to 0.008 eV (0.5%), a wider cell (where the site was the same) by 0.005 eV (0.3%), and more held layers by 0.01 eV (0.7%), where the percentages are of those energies' mean size. The clean slab has no moment in rev-vdW-DF2, but r²SCAN+rVV10 has a magnetic state that is 20 meV an atom lower, which isn't used.", "method": "Plane-wave PAW DFT in our DFT code. rev-vdW-DF2 made the structures and vibrations, from starts that learned potentials proposed, and r²SCAN+rVV10, optB88-vdW and RPBE are single points on those structures. optB88-vdW is close kin to rev-vdW-DF2, so their agreement shows little, and RPBE has no dispersion, so it binds large fragments too weakly. A star marks what is adsorbed. Each fragment is alone in its cell on a clean face, where a film that grows is crowded and rough. Energies are electronic, with no zero-point energy unless they say so. The slab is Co48Si48, with its lowest 48 atoms held, in a cell of 1.17 nm² by 22.5 Å, with a dipole correction. Its k-mesh is 2×2 shifted for structures and 3×3 for energies, which are extrapolated from a Gaussian smearing of 0.2 eV. Each energy had a search for lower electronic states. rev-vdW-DF2's also tested for a magnet, and the other methods have spin only where it found one. Wavenumbers are with the slab held still, so by the reduced mass the stretch of a bond to one of its atoms is too low, by up to about half where that atom is much the lighter. Reactants and products are each at their lowest found, and apart, from runs that aren't among those timed here. For a metal complex that any cycle doses, a whole silane, H2, O2, O3 and N2O, that is only among the forms in which it lands from the gas. Free molecules and solids were relaxed in rev-vdW-DF2 too, in cells and meshes of their own, and each method has one cutoff for them and the slab. Atoms count as bonded within 1.22 times the sum of their covalent radii plus 0.1 Å, and hollows of different stacking aren't told apart.", "search": "The learned potential PET-MAD began 18 scans and 40 guesses with the bonds half made, and refined the lowest, which it also tried at 24 other places. Another learned potential climbed from 32 copies of the lowest tops. DFT tried 2 of the lowest paths, and a lower one may exist. Moves between sites and conformers are taken to be faster than the step. One calculator jumped between all these structures, which is the likely cause of any warning on its trajectory's energy.", "known_errors": ["Against 15 barriers of small molecules on Ru, Rh, Ir and NiAl, derived from measurements (three are those of functionals that match molecular beams, one of them RPBE), the mean absolute error was 0.41 eV (46% of the mean size) in rev-vdW-DF2, 0.50 (55%) in r²SCAN+rVV10, 0.35 (39%) in optB88-vdW and 0.16 (18%) in RPBE. On average rev-vdW-DF2 put the 7 from the gas 0.56 eV (77%) too low, the 5 splittings on the surface 0.29 eV (31%) too low and the 3 recombinations 0.28 eV (22%) too high. In rev-vdW-DF2, 29 differences between them of over 0.2 eV (0.87 on average) were 58% off, and 86% had the right sign. So rev-vdW-DF2 missed our pass mark (0.2 eV and 25%, with differences under 50% off and 85% right in sign). RPBE met it. Trends between faces are barely tested. No measured case had a halogen, a precursor or a large ligand, or was on Mo or a silicide.", "A random 162 steps were searched again on PET-MAD alone, about three times as hard and from another seed. In rev-vdW-DF2 its top was over 0.1 eV lower (about 14% of a typical barrier) in 24, and that much higher in 11. Only 10 of the lower ones were converged saddles that lead to the products, and those were at most 0.5 eV lower.", "As a test of the program alone, VASP made r²SCAN+rVV10 single points on the same structures for 1099 steps of smaller fragments without spin. Its barriers differed from our DFT code's by a mean 0.004 eV (0.6% of their mean size), and by at most 0.03."], "outcome": "The top is a saddle that was converged on DFT's forces, with a negative curvature along its mode. DFT relaxations from its two sides gave the structures before and after it. Those could stop at 0.05 eV/Å, so either may be a shelf and no true minimum.", "top_above_the_reactants_eV": {"rev-vdW-DF2": 0.43, "r²SCAN+rVV10": 0.42, "optB88-vdW": 0.46, "RPBE": 0.47, "range": "0.05 eV, 11% of their mean size (0.04 eV without RPBE)"}, "top_above_the_free_molecule_eV": {"rev-vdW-DF2": -0.23, "r²SCAN+rVV10": -0.41, "optB88-vdW": -0.12, "RPBE": 0.03, "range": "0.44 eV, 223% of their mean size (0.29 eV without RPBE)", "signs": "too near zero to tell"}, "reaction_energy_eV": {"rev-vdW-DF2": 0.21, "r²SCAN+rVV10": 0.26, "optB88-vdW": 0.2, "RPBE": 0.21, "range": "0.06 eV, 27% of their mean size (0.06 eV without RPBE)", "signs": "agree"}, "rates": {"about": "By transition-state theory, at kT/h over the highest in free energy of the top and the two sides, with no tunnelling, diffusion or count of equivalent paths. Where two fragments meet, a constant is per site, and is to be multiplied by both coverages. The adsorbate's atoms vibrate harmonically on a rigid slab, with imaginary modes and those under 50 cm⁻¹ raised to that, which understates the entropy of what is loosely bound.", "°C": [200, 300, 400], "forward": {"rev-vdW-DF2_zero_point_change_to_the_top_eV": -0.11, "rev-vdW-DF2_prefactor_over_the_top_at_300_°C_per_s": "1.0e+13", "log10_rate_constant_per_s": {"rev-vdW-DF2": [9.5, 10.2, 10.7], "r²SCAN+rVV10": [9.6, 10.3, 10.7], "optB88-vdW": [9.2, 9.9, 10.4], "RPBE": [9.1, 9.8, 10.4], "range": [0.5, 0.5, 0.3], "range_without_RPBE": [0.4, 0.4, 0.3]}}, "backward": {"rev-vdW-DF2_zero_point_change_to_the_top_eV": -0.06, "rev-vdW-DF2_prefactor_over_the_top_at_300_°C_per_s": "2.4e+13", "log10_rate_constant_per_s": {"rev-vdW-DF2": [11.6, 12.0, 12.3], "r²SCAN+rVV10": [12.2, 12.5, 12.7], "optB88-vdW": [11.1, 11.6, 11.9], "RPBE": [11.1, 11.6, 11.9], "range": [1.1, 0.9, 0.8], "range_without_RPBE": [1.1, 0.9, 0.8]}}, "from_the_gas": {"about": "Of an ideal gas that is trapped at every collision, and then either leaves or takes this step, on 15 sites a nm².", "collisions_per_site_and_s_at_10_Pa": [57000.0, 52000.0, 48000.0], "log10_chance_per_collision": {"rev-vdW-DF2": [0.0, -0.1, -0.2], "r²SCAN+rVV10": [0.0, 0.0, 0.0], "optB88-vdW": [-0.3, -0.5, -0.5], "RPBE": [-1.7, -1.6, -1.6], "range": [1.7, 1.6, 1.6], "range_without_RPBE": [0.3, 0.5, 0.5]}}}, "in_rev-vdW-DF2": {"apart": {"H2*": "H to 1 Co (×2)", "H*": "H to 1 Co and 1 Si"}, "along_the_path": {"before": {"eV_against_the_top_on_the_structures_mesh": -0.42, "parting_H1–H2_Å": 0.87, "bonded": "H to 1 Co (×2)"}, "top": {"eV_against_the_top_on_the_structures_mesh": 0.0, "parting_H1–H2_Å": 1.97, "bonded": "H to 1 Co (×2)"}, "after": {"eV_against_the_top_on_the_structures_mesh": -0.01, "parting_H1–H2_Å": 2.1, "bonded": "H to 2 Co; H to 1 Co"}}, "at_the_top": {"bonds_to_the_slab_Å": {"H1–Co(s)": [1.54], "H2–Co(s)": [1.51]}, "bader_charge_e": -0.35, "bader_charges_e": {"H1": -0.18, "H2": -0.18}, "work_function_eV": {"clean": 4.79, "with_it": 4.85}, "d_band_centre_of_the_bonded_atoms_when_clean_eV": -1.05, "largest_move_of_a_slab_atom_Å": 0.1, "wavenumbers_cm-1": "355i 277 330 450 1710 1835", "structure_Å": "H1 0.00 0.00 0.76; H2 -1.87 0.09 1.37; Co(s) -1.33 -0.16 -0.01"}}, "run_times": ["a search for a fragment's poses with the learned potential PET-MAD (98 atoms): 341 s on 16 vCPUs (AMD EPYC).", "a search for a step's saddles with the learned potential PET-MAD (98 atoms): 1,106 s on 16 vCPUs (AMD EPYC).", "rev-vdW-DF2 search for a saddle and its ends in our DFT code, with the learned potential PET-MAD choosing the steps (98 atoms): 823 s on 16 vCPUs (AMD EPYC).", "rev-vdW-DF2 relaxation of a slab in our DFT code (96 atoms): 26 s on 16 vCPUs (AMD EPYC).", "rev-vdW-DF2 single point on a slab in our DFT code, with a search for lower electronic states, 3 runs (96 to 98 atoms): 20 to 501 s each on 16 vCPUs (AMD EPYC).", "r²SCAN+rVV10 single point on a slab in our DFT code, with a search for lower electronic states, 2 runs (96 to 98 atoms): 129 to 140 s each on 16 vCPUs (AMD EPYC).", "optB88-vdW single point on a slab in our DFT code, with a search for lower electronic states, 2 runs (96 to 98 atoms): 38 to 52 s each on 16 vCPUs (AMD EPYC).", "RPBE single point on a slab in our DFT code, with a search for lower electronic states, 2 runs (96 to 98 atoms): 33 to 43 s each on 16 vCPUs (AMD EPYC).", "searches for saddles and their ends with a learned potential, and not DFT (98 atoms): 9 s on one shared H100.", "rev-vdW-DF2 force constants of an adsorbate by finite differences in our DFT code (98 atoms): 191 s on 16 vCPUs (AMD EPYC)."]}